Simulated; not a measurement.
{"formula": "VPd2", "space_group": "Immm", "property": "plasma frequency and Fermi velocity", "method": {"name": "r²SCAN", "program": "The DFT code and BoltzTraP2 26.3.1", "known_error": "In our tests on 28 metals, its plasma frequencies missed the measured ones by 13% in the median and were mostly too high, most of all in the magnets Fe and FeSn, at 1.7 and 2.6 times the measured."}, "notes": ["BoltzTraP2 interpolated the bands from 1828 irreducible k-points. The sums over the Fermi surface are at 300 K, without spin–orbit coupling, averaged over magnetic domains. The plasma frequency is Drude's, unscreened. All electrons are taken to have one mean free path λ, which isn't calculated. Correlations that make electrons heavier are left out.", "These are the figures of the magnetic order that is given, and can change much with that order.", "The remaining notes are on the crystal's structure and ground state.", "r²SCAN can give a metal moments that are too large, or that the real one lacks, and can choose the wrong order.", "r²SCAN's large moments on V made several metals' volumes over 5% too large in our tests."], "caution": "Some of these results are doubtful; see the notes after them.", "structure": {"cell": {"a": 2.746, "b": 3.805, "c": 8.282}, "sites": [["V", "2a", 0, 0, 0], ["Pd", "4i", 0, 0, 0.3367]], "relaxed_in": "r²SCAN", "starting_structure": "a measured one from the Crystallography Open Database"}, "values": {"plasma_frequency_eV": 3.68, "rms_fermi_velocity_1e5_m_per_s": 3.46, "resistivity_times_mean_free_path_1e-16_ohm_m2": 14.0, "lowest_plasma_frequency_eV": 3.21, "highest_plasma_frequency_eV": 4.11, "resistivity_times_mean_free_path_along_best_axis_1e-16_ohm_m2": 13.1, "resistivity_times_mean_free_path_along_worst_axis_1e-16_ohm_m2": 16.2}, "ground_state": {"method": "r²SCAN", "program": "dft", "energy_above_hull_meV_per_atom": 0, "magnetic_order": "antiferromagnetic"}, "notes_on_the_results": {"notes": ["The plasma frequency is 4.11 eV along a, 3.67 along b and 3.21 along c, with a root mean square of 3.68.", "The resistivity times λ is 13.1 × 10⁻¹⁶ Ω m² along a, 13.1 along b and 16.2 along c, with a harmonic mean of 14.0.", "A check of the slopes at some points suggests that the interpolation makes the plasma frequency about 3% too low.", "The remaining notes are on the crystal's structure and ground state.", "Learned potentials relaxed some other structures of this formula and put them higher, and DFT didn't calculate them, so one may still be lower.", "In its magnetic order, a distortion strains the crystal by up to 0.3%, which is averaged out in the structure that is given."]}, "run_times": {"this_property": ["r²SCAN single point with band energies, 7 runs (6 atoms, 972 k-points, spin-polarised): from 27 s (bands at 256 k-points) to 66 s (bands at 320 k-points) on 16 vCPUs, summing to 4.5 min.", "BoltzTraP2, band interpolation and Boltzmann transport, 3 runs (6 atoms, 10 bands): from 6 s (256 irreducible k-points) to 21 s (1,828 irreducible k-points) on 4 vCPUs (AMD EPYC), summing to 35 s.", "Together these used 75 vCPU-minutes."]}}